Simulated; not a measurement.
{"formula": "ZrOsP", "space_group": "Pnma", "property": "Mössbauer parameters", "of": {"nucleus": "189Os"}, "method": {"name": "r²SCAN", "program": "our DFT code", "known_error": "These runs use's own PAW data, which differ from the ground state's."}, "notes": ["The parameters are for atoms at rest. Velocities are for the γ ray of 36.2 keV. The coupling is eQVzz, for the ground level's tabulated quadrupole moment Q of +860 mb (Stone, IAEA, INDC(NDS)-0833, 2021).", "The isomer shift is against a source of ¹⁸⁹Ir, from the density at the nucleus by a straight line that is fitted to the measured shifts of 5 sites. So few sites, none of them in an alloy, make the known error itself unsure, and three of them are complex ions, which we calculated in salts of our own choice. We haven't compared this nucleus's calculated couplings with measured ones.", "Spin–orbit coupling is left out, which can move the gradients at and beside Os. In our tests it moved some heavy elements' by next to nothing, and Bi's in Bi₂Se₃ by over half."], "structure": {"cell": {"a": 6.457, "b": 3.913, "c": 7.3}, "sites": [["Zr", "4c", 0.0195, 0.25, 0.1789], ["Os", "4c", 0.1522, 0.25, 0.561], ["P", "4c", 0.2781, 0.25, 0.8777]], "relaxed_in": "r²SCAN", "starting_structure": "a calculated one from the Materials Project"}, "values": {"sites": {"Os": {"isomer_shift_mm_per_s": 0.56, "quadrupole_coupling_mm_per_s": 5.33, "Vzz_1e21_V_per_m2": 7.48, "asymmetry": 0.16, "Vzz_axis": "towards a neighbouring P"}}}, "ground_state": {"method": "r²SCAN", "program": "our DFT code", "energy_above_hull_meV_per_atom": 11, "magnetic_order": "none"}, "notes_on_the_results": {"notes": ["By Löwdin's projections in our DFT code, Os's d orbitals hold 7.21 electrons, and dxy + dx²−y² − (dxz + dyz)/2 − dz² is +0.08, with z along the axis of Vzz. These counts move charge from anions to cations, so they compare only between sites with like neighbours, and to about 0.03 electron. A positive imbalance makes Vzz more positive, but uneven p orbitals, which aren't counted, often outweigh it.", "The remaining notes are on the crystal's structure and ground state.", "An estimate puts this formula's other structure higher. It rests on a stored DFT result in VASP's r²SCAN, shifted by a fit to the scale of our DFT code's r²SCAN. Only the shift depends on a structure that a learned potential relaxed."]}, "run_times": {"this_property": ["Our DFT code, r²SCAN single point with electric field gradients (12 atoms, 1,008 k-points): 1.7 min on 4 vCPUs (Intel Xeon).", "Our DFT code, r²SCAN single point with electric field gradients on a coarser k-mesh as a check (12 atoms, 480 k-points): 64 s on 4 vCPUs (Intel Xeon).", "Our DFT code, r²SCAN single point (12 atoms, 480 k-points): 34 s on 4 vCPUs (AMD EPYC).", "Together these used 13 vCPU-minutes."]}}